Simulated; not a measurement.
{"formula": "Mn3SnN", "space_group": "Pm-3m", "property": "vacancy", "of": {"defect": "Sn vacancy", "ends_as": "Mn on Sn's site beside a vacancy of Mn", "charge": 0}, "method": {"name": "r²SCAN supercell, relaxed in a fixed cell", "program": "dft", "known_error": "In 25 pure metals the vacancy's energy was 0.3 eV from the measured one on average and up to 1.1 eV off; no alloy or metallic compound was checked, and of magnetic compounds only two oxides, whose O vacancies were 0.3 and 0.9 eV too high."}, "notes": ["It is in an antiferromagnetic supercell of 60 atoms that repeats every 10.0 Å.", "In the compound the chemical potential of Sn is at most its element's, and wherever it is lower, the vacancy costs less by as much.", "The values leave out spin–orbit coupling.", "The remaining notes are on the crystal's structure and ground state.", "A non-collinear magnetic order, of which none was calculated, may be lower.", "r²SCAN can give a metal moments that are too large, or that the real one lacks, and can choose the wrong order.", "r²SCAN's large moments on Mn made several metals' volumes over 5% too large in our tests."], "caution": "The crystal's structure or ground state is in some doubt; see the notes after the results.", "structure": {"cell": {"a": 4.087}, "sites": [["Mn", "3c", 0, 0.5, 0.5], ["Sn", "1a", 0, 0, 0], ["N", "1b", 0.5, 0.5, 0.5]], "relaxed_in": "r²SCAN", "starting_structure": "a calculated one from the Materials Project"}, "values": {"formation_energy_with_its_atom_put_in_its_element_eV": 1.16, "the_same_with_no_atom_moved_eV": 1.74, "element_as": "grey Sn (space group Fd-3m)", "change_of_net_moment_muB": 2.0}, "ground_state": {"method": "r²SCAN", "program": "dft", "energy_above_hull_meV_per_atom": 0, "magnetic_order": "antiferromagnetic", "kind_of_order_is_decided_in_this_method": false}, "notes_on_the_results": {"notes": ["Relaxing moves the nearest atoms: 12 Mn by between 2.83 Å inwards and 0.02 Å outwards. One Mn atom moves into the empty site and leaves its own, so the defect is an antisite beside a vacancy of Mn. The distances that shorten by 0.4 Å or more, to under 3.6 Å, are 4 Mn–Mn from 4.96 to 2.84 Å, 1 Mn–Mn from 5.70 to 2.82 Å, 2 Mn–Mn from 4.09 to 2.84 Å, 2 Mn–N from 6.05 to 3.49 Å, 2 Mn–N from 4.52 to 3.50 Å and 2 Mn–N from 4.62 to 3.57 Å.", "A learned potential (PET-OMat) gave DFT its first guess. It also pushed the atoms around this vacancy to look for other minima, and the lowest that it reached in that way led DFT to the form that counts. Such a search can miss a still lower one. Also relaxed: the same site from its first guess, 0.46 eV higher (its largest move is N's 0.06 Å). That comparison is only on the relaxation's coarser k-points.", "The remaining notes are on the crystal's structure and ground state.", "The magnetic order is undecided, since the lowest states are too close to rank with confidence.", "In its magnetic order, a distortion strains the crystal by up to 2.7%, which is averaged out in the structure that is given."]}, "run_times": {"this_property": ["The learned potential PET-OMat, relaxations of a supercell with a vacancy (59 atoms, 1 defect position): 71 s on 16 vCPUs (AMD EPYC).", "r²SCAN relaxation in a fixed cell, 3 runs (3×3×3 k-mesh, spin-polarised, 5 steps): from 2.5 min (59 atoms) to 5.2 min (60 atoms) on 16 vCPUs (Intel Xeon), summing to 11 min.", "r²SCAN single point, 3 runs (spin-polarised): from 2.4 min (59 atoms, 3×3×3 k-mesh) to 15 min (59 atoms, 210 k-points) on 16 vCPUs (Intel Xeon), summing to 20 min.", "r²SCAN single point (10 atoms, 162 k-points, spin-polarised): 25 s on 4 vCPUs (Intel Xeon).", "Together these used 8.5 vCPU-hours.", "Its runs, timed or not, include those on the perfect crystal, but not any shared ones behind its element's energy."]}}